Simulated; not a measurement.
{"material": "amorphous SiO₂/largely crystalline HfO₂ with an oxide layer of 75% Ga and 25% W", "family": "dipole layers between amorphous silica and largely crystalline hafnia", "design": {"dopant": "W", "codopant": "Ga", "share": 75}, "added_cations_1e14_per_cm2": {"Ga": 5.44, "W": 1.81}, "method": "Learned potentials made this structure. NEP89 quenched the two films, and PET-MAD relaxed them, and then, with every mass set to 25 u, melted the middle of the stack at 5000 K, held it at 3200 K for 4.5 ps, cooled it to 1400 K in 9 ps and then to 100 K, and relaxed it. r²SCAN at 500 eV (PAW, Γ point, dipole correction) then relaxed it for up to 12 steps, towards 0.12 eV/Å. Atoms tagged 0 stayed where the potentials put them, and those tagged 2 moved as one body. The undoped stacks' and crystalline oxides' values were calculated beforehand in the DFT code, with the same PAW files. A threshold shift is the vacuum step of a blank, which is the same stack with a layer of HfO₂, less this stack's.", "check_against_measurements": "This method missed its check: for six elements, differences between mean shifts were 0.32 V off, where 0.25 was allowed and predicting no change gives 0.44. That supports a large change's direction, and not its size. The other quantities are unchecked. No measured shift was compared for Ga. No measured shift was compared for W.", "limits": "There is no silicon channel, gate metal or fixed charge, and the layer was put at the interface by hand. The potentials have no explicit long-range electrostatics. PET-MAD's energies favour large dipoles more than r²SCAN's do, so it probably exaggerates differences between layers. The slab's free faces can set its gap. The melt's height is fixed by an assumed volume for each oxide, which the added thickness mostly repeats.", "note": "This is one small glass. Its step scatters from glass to glass by 0.6 to 1.2 V, depending on the layer, so only the mean of many is a prediction. A state's shares are as the DFT code divides it among the atoms, and another division would give other shares.", "zero_of_the_shifts": "The blank only adds HfO₂ to HfO₂, which should shift nothing, yet its vacuum step lies 0.26 ± 0.05 V from that of the stack with no layer, for an unknown cause. So the zero of these shifts is unsure by about that much, and those from the blank were mostly more negative than the measured ones.", "threshold_shift_of_all_cells_V": {"mean": 0.185, "standard_error": 0.071, "cells": 127, "mean_from_the_stack_with_no_layer": 0.453}, "r2SCAN": {"vacuum_step_hafnia_less_silica_eV": -2.741, "slab_gap_eV": 3.133, "highest_filled_state_shares": {"Si": 0.04, "O": 0.95, "Hf": 0.0, "Ga": 0.01, "W": 0.0}, "lowest_empty_state_shares": {"Si": 0.0, "O": 0.39, "Hf": 0.06, "Ga": 0.01, "W": 0.55}, "threshold_shift_V": 0.9, "largest_force_left_eV_per_angstrom": 0.114, "dopants": {"Ga": {"effective_coordination_number": 4.27, "oxygen_bond_angstrom": 1.883, "share_of_its_oxygens_on_Si": 0.3, "share_of_its_oxygens_on_Hf": 0.61}, "W": {"effective_coordination_number": 3.79, "oxygen_bond_angstrom": 1.785, "share_of_its_oxygens_on_Si": 0.12, "share_of_its_oxygens_on_Hf": 0.25}}, "Si_O_Si_bridges": 43, "oxygens_on_one_Si": 10, "O_O_bonds": 0}, "structure_from_the_learned_potentials": {"cell_angstrom": [10.5, 10.5, 29.0], "elements": "Si O O O O Si Si O O O Si O Si O O Si Si O Si Si O O O O O O O Si O O Si O O O O O O O Si O Si Si O O Si O Si O O O O Si O O O O Si O O O Si O O Si O O Si O O Si Si Si O O O O Hf O O Hf Hf O O O O O Hf O O O O O Hf O O O Hf O O O O O O Hf O O Hf Hf Hf O O O O O Hf O O Hf Hf Hf O O Hf O O Hf O O O O Hf Hf O O Hf O Hf O Hf Hf O Hf Hf O Ga O O W Ga Ga O O O O O O O O O Ga Ga O O W O Ga O", "tags": "11111010010010001101010101001101001111001001101010010010000111100101101111211121121112111212112221221111212212122111111222222121212211222212222211111111111111111111111", "positions_angstrom": [[7.15, 0.335, 11.747], [6.392, 8.218, 13.5], [2.601, 8.606, 10.261], [9.047, 7.799, 13.209], [7.22, 1.557, 12.835], [1.683, 9.349, 5.812], [9.228, 6.741, 9.562], [3.358, 4.165, 8.407], [4.925, 0.256, 5.569], [8.876, 8.053, 10.514], [9.61, 0.079, 5.996], [5.833, 0.377, 8.036], [3.396, 1.828, 11.293], [0.012, 7.313, 8.688], [5.95, 8.423, 5.24], [5.747, 9.278, 8.306], [7.925, 2.329, 9.854], [1.751, 5.144, 10.292], [7.364, 8.308, 6.084], [3.804, 0.063, 15.21], [2.105, 6.207, 7.655], [0.209, 4.328, 12.346], [8.967, 1.576, 5.818], [7.542, 0.776, 10.275], [4.511, 8.769, 7.36], [5.316, 8.703, 9.735], [7.072, 8.589, 7.667], [4.584, 9.181, 5.766], [0.48, 9.186, 11.814], [2.732, 0.341, 11.653], [1.116, 0.447, 8.117], [4.665, 2.335, 12.136], [8.209, 4.13, 6.508], [3.106, 8.949, 5.088], [7.581, 6.859, 15.276], [2.139, 2.831, 11.526], [6.674, 3.242, 10.247], [5.765, 10.073, 11.927], [8.014, 2.541, 6.74], [8.266, 6.064, 8.408], [7.79, 8.049, 14.27], [0.682, 6.831, 7.283], [0.907, 7.991, 6.205], [8.518, 10.059, 12.323], [5.091, 8.922, 12.888], [1.533, 2.036, 8.102], [9.423, 8.699, 11.907], [8.243, 2.182, 8.312], [2.686, 4.978, 12.911], [2.145, 10.183, 7.123], [6.48, 2.259, 6.332], [1.724, 9.8, 10.907], [10.131, 0.107, 7.553], [10.202, 5.732, 6.627], [5.217, 0.827, 15.363], [7.892, 6.78, 5.915], [8.597, 5.654, 6.858], [3.987, 2.076, 7.142], [8.492, 9.428, 5.676], [9.348, 5.557, 10.631], [1.701, 4.349, 11.74], [3.856, 6.46, 9.598], [9.262, 2.88, 10.616], [5.31, 1.259, 6.773], [0.48, 10.253, 5.118], [3.629, 1.843, 9.678], [3.064, 2.584, 8.34], [1.031, 0.018, 9.652], [4.369, 7.817, 11.941], [2.675, 5.5, 8.975], [4.042, 7.875, 10.353], [9.266, 4.223, 11.578], [2.259, 3.322, 18.44], [7.22, 2.626, 20.025], [1.968, 9.267, 22.098], [8.916, 10.436, 18.317], [8.388, 0.729, 14.369], [4.033, 9.575, 13.917], [8.967, 9.267, 22.096], [0.323, 4.108, 18.521], [3.968, 9.246, 18.372], [3.718, 8.941, 23.91], [3.562, 0.12, 19.943], [8.916, 2.748, 18.184], [0.235, 8.794, 16.511], [1.964, 1.295, 21.896], [8.947, 6.742, 19.823], [0.314, 5.438, 20.265], [5.347, 5.118, 18.459], [5.467, 4.016, 22.096], [7.216, 5.387, 20.214], [8.968, 4.019, 22.1], [5.435, 6.702, 19.796], [7.555, 2.054, 15.614], [3.717, 1.248, 23.85], [0.216, 6.5, 23.861], [3.719, 10.38, 22.38], [0.088, 7.99, 19.769], [7.218, 6.499, 23.856], [1.969, 4.019, 22.095], [1.566, 5.864, 18.028], [0.286, 0.18, 20.217], [2.213, 7.118, 15.313], [5.577, 1.432, 19.706], [0.22, 3.689, 23.91], [5.567, 7.974, 18.182], [5.467, 7.795, 23.486], [0.216, 10.382, 22.381], [7.203, 4.076, 18.568], [7.216, 3.689, 23.912], [3.748, 7.878, 19.98], [0.217, 8.943, 23.909], [8.965, 1.295, 21.9], [3.948, 2.593, 20.059], [1.928, 6.877, 19.821], [5.643, 10.487, 18.295], [3.543, 5.421, 20.228], [8.987, 1.446, 19.78], [7.225, 9.193, 18.631], [8.967, 7.795, 23.487], [8.969, 6.546, 21.902], [3.719, 6.499, 23.858], [5.467, 2.544, 23.486], [5.465, 1.294, 21.9], [0.217, 1.249, 23.853], [2.037, 1.636, 19.741], [7.216, 8.94, 23.911], [9.07, 5.274, 18.443], [5.465, 6.542, 21.903], [0.238, 2.682, 19.949], [8.968, 2.544, 23.486], [1.966, 7.796, 23.49], [7.264, 0.105, 20.252], [7.212, 7.918, 20.168], [0.218, 5.134, 22.387], [5.468, 9.266, 22.094], [3.718, 5.133, 22.385], [7.218, 1.248, 23.857], [0.247, 9.572, 18.413], [7.218, 5.131, 22.384], [1.966, 6.546, 21.905], [1.968, 2.544, 23.482], [7.219, 10.382, 22.383], [3.717, 3.69, 23.91], [3.87, 4.081, 18.956], [1.346, 0.761, 17.898], [2.561, 1.133, 15.129], [4.315, 4.92, 13.858], [8.99, 3.033, 16.281], [1.137, 1.579, 16.124], [8.057, 9.468, 15.062], [7.747, 4.463, 16.558], [10.06, 1.307, 15.162], [8.045, 4.097, 12.596], [10.271, 6.123, 16.092], [4.754, 3.691, 15.141], [2.023, 8.3, 18.204], [0.337, 3.294, 16.559], [8.486, 7.682, 17.952], [8.488, 6.225, 16.648], [6.386, 3.282, 12.051], [5.56, 4.896, 12.614], [3.54, 9.647, 16.519], [1.129, 7.194, 16.597], [4.537, 6.413, 14.615], [5.734, 2.387, 16.04], [5.733, 2.657, 17.895]]}, "structure_after_r2SCAN": {"cell_angstrom": [10.5, 10.5, 29.0], "elements": "Si O O O O Si Si O O O Si O Si O O Si Si O Si Si O O O O O O O Si O O Si O O O O O O O Si O Si Si O O Si O Si O O O O Si O O O O Si O O O Si O O Si O O Si O O Si Si Si O O O O Hf O O Hf Hf O O O O O Hf O O O O O Hf O O O Hf O O O O O O Hf O O Hf Hf Hf O O O O O Hf O O Hf Hf Hf O O Hf O O Hf O O O O Hf Hf O O Hf O Hf O Hf Hf O Hf Hf O Ga O O W Ga Ga O O O O O O O O O Ga Ga O O W O Ga O", "tags": "11111010010010001101010101001101001111001001101010010010000111100101101111211121121112111212112221221111212212122111111222222121212211222212222211111111111111111111111", "positions_angstrom": [[7.228, 0.284, 11.741], [6.498, 8.047, 13.435], [2.659, 8.596, 10.266], [9.166, 7.731, 13.18], [7.282, 1.495, 12.839], [1.683, 9.349, 5.812], [9.233, 6.732, 9.552], [3.358, 4.165, 8.407], [4.925, 0.256, 5.569], [8.892, 8.043, 10.51], [9.61, 0.079, 5.996], [5.833, 0.377, 8.036], [3.419, 1.823, 11.298], [0.012, 7.313, 8.688], [5.95, 8.423, 5.24], [5.747, 9.278, 8.306], [7.968, 2.298, 9.854], [1.779, 5.148, 10.313], [7.364, 8.308, 6.084], [3.905, -0.092, 15.126], [2.105, 6.207, 7.655], [0.238, 4.325, 12.349], [8.967, 1.576, 5.818], [7.631, 0.736, 10.281], [4.511, 8.769, 7.36], [5.343, 8.696, 9.734], [7.072, 8.589, 7.667], [4.584, 9.181, 5.766], [0.548, 9.145, 11.802], [2.765, 0.335, 11.658], [1.116, 0.447, 8.117], [4.693, 2.321, 12.148], [8.209, 4.13, 6.508], [3.106, 8.949, 5.088], [7.728, 6.693, 15.202], [2.162, 2.82, 11.555], [6.7, 3.18, 10.25], [5.874, 9.978, 11.938], [8.014, 2.541, 6.74], [8.266, 6.064, 8.408], [7.888, 7.907, 14.22], [0.682, 6.831, 7.283], [0.907, 7.991, 6.205], [8.598, 10.007, 12.333], [5.207, 8.781, 12.841], [1.533, 2.036, 8.102], [9.502, 8.65, 11.884], [8.243, 2.182, 8.312], [2.74, 4.947, 12.927], [2.145, 10.183, 7.123], [6.48, 2.259, 6.332], [1.778, 9.79, 10.895], [10.131, 0.107, 7.553], [10.202, 5.732, 6.627], [5.295, 0.701, 15.274], [7.892, 6.78, 5.915], [8.597, 5.654, 6.858], [3.987, 2.076, 7.142], [8.492, 9.428, 5.676], [9.379, 5.551, 10.625], [1.733, 4.343, 11.753], [3.883, 6.44, 9.563], [9.306, 2.875, 10.597], [5.31, 1.259, 6.773], [0.48, 10.253, 5.118], [3.635, 1.852, 9.684], [3.064, 2.584, 8.34], [1.062, 0.003, 9.652], [4.457, 7.707, 11.895], [2.675, 5.5, 8.975], [4.084, 7.838, 10.326], [9.304, 4.214, 11.564], [2.485, 3.149, 18.369], [7.432, 2.424, 19.91], [2.189, 9.057, 21.985], [9.141, 10.203, 18.238], [8.447, 0.58, 14.33], [4.134, 9.396, 13.87], [9.188, 9.057, 21.984], [0.548, 3.916, 18.408], [4.183, 9.054, 18.268], [3.939, 8.731, 23.798], [3.768, -0.076, 19.832], [9.112, 2.506, 18.062], [0.408, 8.624, 16.432], [2.185, 1.085, 21.784], [9.167, 6.532, 19.707], [0.541, 5.242, 20.163], [5.576, 4.936, 18.36], [5.688, 3.806, 21.984], [7.443, 5.182, 20.098], [9.189, 3.809, 21.987], [5.653, 6.513, 19.682], [7.63, 1.886, 15.585], [3.938, 1.038, 23.738], [0.437, 6.29, 23.748], [3.94, 10.17, 22.267], [0.295, 7.792, 19.67], [7.439, 6.289, 23.743], [2.19, 3.809, 21.982], [1.757, 5.692, 17.904], [0.519, -0.014, 20.121], [2.377, 6.997, 15.199], [5.784, 1.232, 19.602], [0.441, 3.479, 23.797], [5.771, 7.777, 18.071], [5.688, 7.585, 23.374], [0.437, 10.172, 22.268], [7.418, 3.867, 18.458], [7.437, 3.48, 23.799], [3.962, 7.673, 19.874], [0.438, 8.733, 23.797], [9.186, 1.086, 21.787], [4.17, 2.401, 19.991], [2.138, 6.679, 19.71], [5.857, 10.29, 18.192], [3.764, 5.211, 20.117], [9.2, 1.235, 19.664], [7.438, 8.984, 18.512], [9.188, 7.586, 23.374], [9.19, 6.337, 21.79], [3.94, 6.289, 23.746], [5.688, 2.334, 23.373], [5.686, 1.084, 21.787], [0.438, 1.039, 23.74], [2.252, 1.464, 19.652], [7.436, 8.73, 23.798], [9.301, 5.055, 18.346], [5.686, 6.332, 21.79], [0.44, 2.489, 19.842], [9.188, 2.334, 23.373], [2.187, 7.586, 23.378], [7.476, -0.097, 20.142], [7.429, 7.724, 20.061], [0.439, 4.924, 22.275], [5.689, 9.056, 21.982], [3.939, 4.923, 22.272], [7.439, 1.038, 23.744], [0.493, 9.394, 18.329], [7.439, 4.921, 22.272], [2.187, 6.337, 21.793], [2.188, 2.334, 23.37], [7.44, 10.172, 22.27], [3.938, 3.48, 23.798], [4.122, 3.868, 18.848], [1.527, 0.614, 17.811], [2.63, 0.926, 15.006], [4.388, 4.829, 13.835], [9.184, 2.789, 16.171], [1.279, 1.44, 16.046], [8.106, 9.327, 15.04], [7.972, 4.258, 16.46], [10.101, 1.211, 15.189], [8.084, 4.065, 12.58], [10.457, 5.954, 15.942], [4.818, 3.559, 15.093], [2.226, 8.111, 18.108], [0.55, 3.153, 16.469], [8.665, 7.44, 17.843], [8.683, 6.012, 16.515], [6.434, 3.23, 12.046], [5.624, 4.862, 12.589], [3.681, 9.512, 16.457], [1.295, 7.023, 16.487], [4.647, 6.293, 14.637], [5.83, 2.256, 15.944], [5.869, 2.488, 17.818]]}, "run_times": ["melt and quench of 2 cells with the learned potential PET-MAD, 64 runs (167 atoms): 2,090 to 6,713 s each on 4 vCPUs (AMD EPYC, Intel Xeon).", "r²SCAN relaxation, 127 runs (167 atoms): 114 to 1,337 s each on 16 vCPUs (AMD EPYC, Intel Xeon).", "HSE06 single point, 4 runs (167 atoms): 432 to 1,443 s each on 16 vCPUs (AMD EPYC, Intel Xeon)."]}